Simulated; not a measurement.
{"formula": "Na2AuBi", "space_group": "Cmcm", "property": "phonon spectrum", "method": {"name": "harmonic phonons by finite displacements in r²SCAN+rVV10", "program": "The DFT code for the forces and phonopy 4.13 for the dynamical matrices, with our own scripts for the force constants, their interpolation and the sums", "known_error": "In our tests of r²SCAN on insulators without moments, the highest optical frequency at Γ, without any longitudinal shift, was typically 1.3% from the measured one (91 crystals) and the entropy at 298 K 1.2% (62), with nine in ten within about 6 and 4%, but one soft polar mode was 30% too low. Those tests had phonopy's usual interpolation, and not this one, which hasn't been tested against measurement. It's least sure for the softest sound waves, which it can make too stiff or too soft, and so for the displacements, above all in layers, chains or molecules."}, "notes": ["The force constants are from frozen waves at 6 distinct wavevectors, on a superlattice that is at least 11 Å across.", "The LO–TO splitting is from Born charges and ε∞ found by perturbation theory with r²SCAN.", "The sums over the modes are given whether or not the crystal survives to each temperature, and leave out anharmonicity and thermal expansion.", "An instability between the calculated wavevectors could be missed, as could a weak one to a uniform strain.", "The Debye temperature is that of a Debye spectrum with the same mean frequency, and can lie far from the usual one, which rests on the sound waves.", "Wavevectors q are in the reciprocal axes of the conventional cell.", "The vibrations are calculated without spin–orbit coupling, which can shift them with such heavy atoms.", "The remaining notes are on the crystal's structure and ground state.", "The ground state's two gaps alone don't show whether spin–orbit coupling has inverted the bands.", "Without spin–orbit coupling, the gap in r²SCAN+rVV10 of a compound of Pb, Bi or Po can be far wider than the real one, as it is in PbTe and Bi₂Te₃.", "With spin–orbit coupling a gap in r²SCAN+rVV10 is usually too narrow, unless the bands are inverted, so it needn't be nearer the real one than the gap without."], "caution": "The crystal's structure or ground state is in some doubt; see the notes after the results.", "values": {"has_imaginary_modes": false, "highest_frequency_cm-1": 205, "optical_frequencies_at_gamma_cm-1": [40, 42, 45, 57, 70, 74, 80, 87, 87, 97, 102, 106, 109, 123, 149, 151, 167, 170, 170, 186, 194], "frequencies_at_zone_boundary_cm-1": {"q = (1, 0, 0)": [24, 28, 28, 30, 40, 44, 59, 61, 76, 82, 85, 91, 99, 106, 116, 122, 134, 156, 156, 158, 162, 165, 188, 205], "q = (1/2, 1/2, 0)": [27, 29, 35, 36, 46, 51, 57, 62, 78, 79, 80, 100, 105, 106, 109, 119, 119, 151, 159, 159, 168, 168, 188, 189], "q = (0, 0, 1/2)": [28, 28, 34, 34, 51, 51, 56, 56, 76, 76, 87, 87, 101, 101, 120, 120, 137, 137, 141, 141, 177, 177, 193, 193], "q = (1, 0, 1/2)": [32, 32, 39, 39, 49, 49, 59, 59, 82, 82, 83, 83, 107, 107, 124, 124, 135, 135, 146, 146, 166, 166, 192, 192], "q = (1/2, 1/2, 1/2)": [33, 33, 35, 35, 51, 51, 57, 57, 79, 79, 89, 89, 98, 98, 126, 126, 132, 132, 142, 142, 177, 177, 193, 193]}, "dispersion_cm-1": {"(ζ, 0, 0)": {"ζ = 0": [0, 0, 0, 40, 42, 47, 57, 70, 74, 80, 87, 87, 97, 106, 109, 109, 123, 149, 151, 167, 170, 186, 189, 194], "ζ = 1/4*": [9, 11, 22, 39, 43, 50, 55, 69, 74, 77, 86, 91, 96, 102, 109, 118, 122, 150, 150, 167, 169, 183, 186, 197], "ζ = 1/2*": [17, 20, 30, 38, 43, 46, 61, 65, 76, 78, 82, 94, 96, 102, 114, 119, 126, 149, 153, 165, 167, 174, 187, 200], "ζ = 3/4*": [20, 26, 31, 35, 39, 44, 61, 63, 77, 81, 83, 92, 99, 105, 117, 120, 132, 151, 155, 162, 163, 168, 188, 203], "ζ = 1": [24, 28, 28, 30, 40, 44, 59, 61, 76, 82, 85, 91, 99, 106, 116, 122, 134, 156, 156, 158, 162, 165, 188, 205]}, "(0, ζ, 0)": {"ζ = 0": [0, 0, 0, 40, 42, 45, 57, 70, 77, 80, 87, 97, 102, 103, 106, 109, 123, 149, 153, 167, 170, 170, 188, 194], "ζ = 1/4*": [11, 16, 26, 38, 43, 43, 61, 69, 77, 77, 91, 98, 100, 100, 103, 115, 123, 151, 155, 166, 166, 172, 186, 193], "ζ = 1/2*": [19, 27, 35, 37, 40, 45, 64, 65, 74, 78, 91, 95, 98, 108, 108, 119, 122, 156, 159, 160, 162, 170, 187, 191], "ζ = 3/4*": [22, 29, 30, 36, 38, 45, 60, 62, 78, 79, 89, 93, 94, 112, 114, 121, 126, 157, 158, 160, 160, 167, 188, 198], "ζ = 1": [24, 28, 28, 30, 40, 44, 59, 61, 76, 82, 85, 91, 99, 106, 116, 122, 134, 156, 156, 158, 162, 165, 188, 205]}, "(0, 0, ζ)": {"ζ = 0": [0, 0, 0, 40, 43, 45, 57, 70, 74, 80, 87, 87, 98, 102, 106, 109, 135, 149, 151, 167, 170, 170, 186, 194], "ζ = 1/8*": [9, 11, 19, 39, 43, 45, 57, 70, 74, 80, 85, 88, 98, 101, 107, 112, 135, 145, 150, 165, 171, 172, 187, 194], "ζ = 1/4*": [17, 20, 35, 36, 42, 46, 56, 68, 72, 80, 82, 93, 98, 100, 110, 119, 135, 137, 148, 158, 173, 175, 189, 194], "ζ = 3/8*": [23, 27, 32, 39, 47, 48, 54, 64, 73, 79, 83, 93, 97, 102, 114, 127, 128, 137, 144, 148, 176, 177, 192, 194], "ζ = 1/2": [28, 28, 34, 34, 51, 51, 56, 56, 76, 76, 87, 87, 101, 101, 120, 120, 137, 137, 141, 141, 177, 177, 193, 193]}}, "density_of_states": {"bin_width_cm-1": 20, "percent_of_modes": [1, 16, 11, 12, 13, 10, 9, 10, 9, 8, 0]}, "mean_frequency_cm-1": 101, "mean_frequency_by_element_cm-1": {"Na": 131, "Au": 64, "Bi": 77}, "debye_temperature_of_the_mean_frequency_K": 193, "widest_gap_cm-1": 0, "zero_point_energy_meV_per_atom": 18.7, "vibrational_free_energy_meV_per_atom": {"50 K": 17, "100 K": 8, "200 K": -24, "298 K": -68, "600 K": -246, "1000 K": -542}, "vibrational_entropy_J_per_K_mol_atoms": {"50 K": 10.3, "100 K": 22.3, "200 K": 37.8, "298 K": 47.4, "600 K": 64.6, "1000 K": 77.3}, "isochoric_heat_capacity_J_per_K_mol_atoms": {"50 K": 13.7, "100 K": 20.5, "200 K": 23.6, "298 K": 24.3, "600 K": 24.8, "1000 K": 24.9}, "isochoric_specific_heat_at_298_K_J_per_g_K": 0.215, "mean_on_site_force_constant_N_per_m": {"Na": 26, "Au": 71, "Bi": 92}, "rms_displacement_along_one_axis_at_298_K_Å": {"Na": 0.182, "Au": 0.154, "Bi": 0.123}, "rms_displacement_along_one_axis_at_0_K_Å": {"Na": 0.081, "Au": 0.044, "Bi": 0.038}, "rms_displacement_by_axis_at_298_K_Å": {"Na": {"a": 0.17, "b": 0.21, "c": 0.161}, "Au": {"a": 0.187, "b": 0.144, "c": 0.124}, "Bi": {"a": 0.128, "b": 0.115, "c": 0.126}}}, "structure": {"cell": {"a": 9.35, "b": 7.644, "c": 5.822}, "sites": [["Na", "8g", 0.1798, 0.3265, 0.25], ["Au", "4a", 0, 0, 0], ["Bi", "4c", 0, 0.6913, 0.25]], "relaxed_in": "r²SCAN+rVV10", "starting_structure": "a calculated one from the Materials Project"}, "ground_state": {"method": "r²SCAN+rVV10", "program": "dft", "energy_above_hull_meV_per_atom": 0, "magnetic_order": "none"}, "notes_on_the_results": {"notes": ["For the interpolation, each force constant, apart from the dipoles' part, which is summed by Ewald's method, is shared among its pair's periodic images, with weights that fall as the seventh power of their distance, and the shares are then adjusted to meet Born and Huang's conditions of rotational invariance and zero stress. That leaves the modes at the superlattice's own wavevectors as they were calculated.", "The optical frequencies at Γ are without the shift of the longitudinal modes, which takes none above the highest.", "The zone's boundary is listed only where a wave doubles the cell. The softest mode there has 50% of its kinetic energy on Au and 44% on Bi, and moves the atoms mostly along b. Au moves furthest.", "The spectrum has no gap wider than 6 cm⁻¹.", "The dispersion's lines are in the reciprocal axes of the conventional cell, and run from Γ up to the wave that doubles the primitive cell. A point with * is interpolated, which is least sure for the lowest branches, and can make a real mode imaginary, or an imaginary one real. At ζ = 0 the longitudinal modes have their shift for that direction.", "The remaining notes are on the crystal's structure and ground state.", "Learned potentials relaxed some other structures of this formula and put them higher, and DFT didn't calculate them, so one may still be lower."]}, "run_times": {"this_property": ["r²SCAN+rVV10 single point (8 atoms, 288 k-points): 22 s on 4 vCPUs (AMD EPYC).", "r²SCAN+rVV10 single point, 38 runs: from 16 s (8 atoms, 288 k-points) to 38 s (16 atoms, 144 k-points) on 16 vCPUs (AMD EPYC), summing to 18 min.", "r²SCAN DFPT permittivity and Born charges with their ground state (8 atoms, 180 k-points, 2,880-point k-mesh for the density and further k-points of its own for the field's response): 2.2 min on 16 vCPUs (AMD EPYC).", "phonopy, phonon spectrum and thermal properties from given force constants (8 atoms): 2 s on 4 vCPUs (AMD EPYC).", "phonopy, phonon spectrum and thermal properties from given force constants (8 atoms): 9 s on 1 vCPU (Intel Xeon).", "phonopy, phonon density of states from given force constants (8 atoms): 2 s on 1 vCPU (Intel Xeon).", "phonopy, phonon dispersion from given force constants (8 atoms): 1 s on 1 vCPU (Intel Xeon).", "Together these used 5.3 vCPU-hours."]}}